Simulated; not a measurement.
{"material": "SrSnO₃/CaSnO₃ on CaSnO₃(001)", "family": "junctions of perovskite oxides", "design": {"substrate": "CaSnO3", "face": "001", "first": "SrSnO3", "second": "CaSnO3"}, "junction": "SrSnO₃/CaSnO₃ on CaSnO₃(001)", "structure": "perovskite", "substrate": "CaSnO₃", "face": "(001)", "method": {"program": "dft", "version": "0.2.0 for most permittivities and relaxations of superlattices", "settings": "PAW at 520 eV. Each layer is relaxed in r²SCAN as a strained bulk crystal. Its band edges are those of a dielectric-dependent hybrid, which is PBE0 with its share of exact exchange set once to the inverse of the layer's electronic permittivity in r²SCAN. r²SCAN adds the shifts from a finer k-mesh and from spin–orbit coupling. The potentials at the atoms of an r²SCAN superlattice line up the two layers, whose middles are held while the interfaces relax, and the barriers are the mean of its two interfaces'."}, "check_against_measurements": {"summary": "The barrier for holes was compared with five measured junctions (Schafranek et al., 2011; Treske et al., 2015; Baniecki et al., 2017; Kim et al., 2019; Hoffmann et al., 2026), which are too few for a verdict. Two of the five are photoemission values that their authors think 0.3 and 0.4 eV too small, and two more junctions were left out since laboratories disagree. Its mean error was 0.58 eV in a value, more than the measured values' mean size of 0.34 eV, and 0.43 eV in a change between two junctions, which beats predicting no change (0.73 eV) only through one of the five. Two barriers calculated as 1.1 eV were measured as 0.16 and 0.30 eV, and one calculated as −0.54 eV as 0.15 eV. HSE06, which hadn't been chosen beforehand, did better on the same five, with 0.37 eV in a value and 0.16 eV in a change. The barrier for electrons did worse than predicting no change, with a mean error of 1.2 eV on six junctions, whose values were derived from valence offsets and gaps, or from tunnelling fits that their authors call underestimates (Kim et al., 2017 and 2019; Cho et al., 2021). Alloys and the gaps are unchecked.", "properties": {"barrier for holes": {"bar": "missed, with too few cases, an error in a change of 0.43 eV, against a bar of 0.35 and 0.73 for predicting no change, and an error in a value of 0.58 eV, against a bar of 0.17", "least_change_taken_as_resolved": "0.75 eV"}}, "failed": {"barrier for electrons": "an error in a change of 0.83 eV, against a bar of 0.13 and 0.27 for predicting no change"}}, "warnings": "An alloy is one small ordered cell, the interfaces are undoped, and the atoms don't vibrate. Whether a layer could be grown, or would relax its strain, separate or take another structure, is untested. Each bulk layer keeps a centre of inversion, so a ferroelectric is calculated unpolarised. The superlattice's free planes can polarise. In five junctions with a titanate, barring their moves in the plane changed the r²SCAN line-up by up to 0.05 eV. Relaxed in the DFT code's r²SCAN, eleven alloys' lattice constants lay from 0.1% below to 0.8% above the interpolated ones, so an alloy's strains can be out by that much. Two B cations in equal amounts are in rock-salt order, whose gap may be far from a random alloy's. The layers share an AO plane at one interface and a BO₂ plane at the other, and the barriers are the mean of the two. Those planes leave no charge even where the cations' valences differ, so any electron gas is left out.", "definitions": "The barrier for electrons is the second layer's conduction edge less the first's, and that for holes is the first's valence edge less the second's. Of the four methods, the last is the result, and the only one that the check against measurements speaks of. The substrate only sets the lattice in the plane. Strain is positive under tension, against a lattice that in an alloy is interpolated linearly between calculated ones.", "barriers_from_the_first_layer_into_the_second_eV": {"r²SCAN": {"electrons": 0.44, "holes": 0.034}, "HSE06": {"electrons": 0.453, "holes": 0.007}, "dielectric-dependent hybrid": {"electrons": 0.454, "holes": 0.01}, "that hybrid with spin–orbit coupling": {"electrons": 0.453, "holes": 0.01}}, "calculated_alignment": "between straddling and staggered, as one barrier is under 0.1 eV", "layers": [{"material": "SrSnO₃", "is_an_ordered_model_of_an_alloy": false, "strains_along_the_cell_vectors_in_the_plane_percent": [-2.27, -2.27], "principal_strains_in_the_plane_percent": [-2.27, -2.27], "strain_along_the_growth_percent": 2.67, "mean_bonds_A": {"Sn–O": 2.044}, "mean_B_O_B_angles_degrees": {"in the plane": 154.4, "across the plane": 179.9}, "electronic_permittivity_r2scan": 3.93, "share_of_exact_exchange": 0.254, "orbitals_of_the_edges_r2scan": {"valence": {"O 2p": 0.987, "Sr 4p": 0.009}, "conduction": {"O 2s": 0.255, "O 2p": 0.147, "Sn 5s": 0.512, "Sr 4s": 0.007, "Sr 5s": 0.08}}, "gap_eV": {"r²SCAN": 2.812, "HSE06": 3.75, "dielectric-dependent hybrid": 4.518, "that hybrid with spin–orbit coupling": 4.523}, "structure_before_relaxing_A": {"symbols": ["O", "O", "O", "O", "O", "O", "O", "O", "O", "O", "O", "O", "Sn", "Sn", "Sn", "Sn", "Sr", "Sr", "Sr", "Sr"], "cell": [[5.593, 0.0, 0.0], [0.0, 5.593, 0.0], [0.0, 0.0, 8.20636]], "positions": [[1.258425, 1.538075, -0.205147], [4.054925, 1.258425, 0.205147], [1.538075, 4.334575, -0.205147], [4.334575, 4.054925, 0.205147], [0.279666, 0.0, 2.05159], [2.516834, 2.7965, 2.05159], [1.538075, 1.258425, 4.308327], [4.334575, 1.538075, 3.898032], [1.258425, 4.054925, 4.308327], [4.054925, 4.334575, 3.898032], [-0.279666, 0.0, 6.15477], [3.076166, 2.7965, 6.15477], [0.0, 0.0, 0.0], [2.7965, 2.7965, 0.0], [0.0, 0.0, 4.10318], [2.7965, 2.7965, 4.10318], [2.7965, 0.0, 2.05159], [0.0, 2.7965, 2.05159], [2.7965, 0.0, 6.15477], [0.0, 2.7965, 6.15477]]}, "structure_after_relaxing_A": {"symbols": ["O", "O", "O", "O", "O", "O", "O", "O", "O", "O", "O", "O", "Sn", "Sn", "Sn", "Sn", "Sr", "Sr", "Sr", "Sr"], "cell": [[5.593, 0.0, 0.0], [0.0, 5.593, 0.0], [0.0, -0.001334, 8.310421]], "positions": [[1.080989, 1.714194, 8.309315], [3.877489, 1.080972, 0.001106], [1.715511, 4.510694, 8.309315], [4.512011, 3.877472, 0.001106], [0.002033, -0.000334, 2.077605], [2.794467, 2.796166, 2.077605], [1.715511, 1.080305, 4.156317], [4.512011, 1.714861, 4.154104], [1.080989, 3.876805, 4.156317], [3.877489, 4.511361, 4.154104], [5.590967, -0.001001, 6.232816], [2.798533, 2.795499, 6.232816], [0.0, 0.0, -0.0], [2.7965, 2.7965, -0.0], [0.0, -0.000667, 4.155211], [2.7965, 2.795833, 4.155211], [2.796414, -0.000334, 2.077605], [8.6e-05, 2.796166, 2.077605], [2.796586, -0.001001, 6.232816], [-8.6e-05, 2.795499, 6.232816]]}}, {"material": "CaSnO₃", "is_an_ordered_model_of_an_alloy": false, "strains_along_the_cell_vectors_in_the_plane_percent": [0.0, 0.0], "principal_strains_in_the_plane_percent": [0.0, 0.0], "strain_along_the_growth_percent": -0.08, "mean_bonds_A": {"Sn–O": 2.063}, "mean_B_O_B_angles_degrees": {"in the plane": 147.4, "across the plane": 145.7}, "electronic_permittivity_r2scan": 3.93, "share_of_exact_exchange": 0.255, "orbitals_of_the_edges_r2scan": {"valence": {"O 2p": 0.989, "Ca 3p": 0.005}, "conduction": {"O 2s": 0.246, "O 2p": 0.224, "Sn 5s": 0.386, "Ca 3s": 0.007, "Ca 4s": 0.138}}, "gap_eV": {"r²SCAN": 3.287, "HSE06": 4.21, "dielectric-dependent hybrid": 4.982, "that hybrid with spin–orbit coupling": 4.986}, "structure_before_relaxing_A": {"symbols": ["O", "O", "O", "O", "O", "O", "O", "O", "O", "O", "O", "O", "Sn", "Sn", "Sn", "Sn", "Ca", "Ca", "Ca", "Ca"], "cell": [[5.593, 0.0, 0.0], [0.0, 5.593, 0.0], [0.0, 0.0, 7.909]], "positions": [[1.258425, 1.538075, -0.197742], [4.054925, 1.258425, 0.197742], [1.538075, 4.334575, -0.197742], [4.334575, 4.054925, 0.197742], [0.279625, 0.0, 1.97725], [2.516875, 2.7965, 1.97725], [1.258425, 1.538075, 4.152242], [4.054925, 1.258425, 3.756758], [1.538075, 4.334575, 4.152242], [4.334575, 4.054925, 3.756758], [-0.279625, 0.0, 5.93175], [3.076125, 2.7965, 5.93175], [0.0, 0.0, 0.0], [2.7965, 2.7965, 0.0], [0.0, 0.0, 3.9545], [2.7965, 2.7965, 3.9545], [2.7965, 0.0, 1.97725], [0.0, 2.7965, 1.97725], [2.7965, 0.0, 5.93175], [0.0, 2.7965, 5.93175]]}, "structure_after_relaxing_A": {"symbols": ["O", "O", "O", "O", "O", "O", "O", "O", "O", "O", "O", "O", "Sn", "Sn", "Sn", "Sn", "Ca", "Ca", "Ca", "Ca"], "cell": [[5.593, 0.0, 0.0], [0.0, 5.593, 0.0], [0.0, 0.0, 7.902447]], "positions": [[1.115917, 1.671458, 7.477641], [3.912417, 1.125042, 0.424807], [1.680583, 4.467958, 7.477641], [4.477083, 3.921542, 0.424807], [0.5728, 0.207609, 1.975612], [2.2237, 3.004109, 1.975612], [1.115917, 1.671458, 4.376031], [3.912417, 1.125042, 3.526417], [1.680583, 4.467958, 4.376031], [4.477083, 3.921542, 3.526417], [5.0202, -0.207609, 5.926836], [3.3693, 2.588891, 5.926836], [0.0, 0.0, 0.0], [2.7965, 2.7965, 0.0], [-0.0, 0.0, 3.951224], [2.7965, 2.7965, 3.951224], [2.860083, -0.270227, 1.975612], [-0.063583, 2.526273, 1.975612], [2.732917, 0.270227, 5.926836], [0.063583, 3.066727, 5.926836]]}}], "superlattice": {"thicknesses_A": {"CaSnO₃": 21.7, "SrSnO₃": 27.0}, "atoms_held": [1, 3, 6, 8, 11, 14, 17, 20, 23, 26, 29, 31, 34, 36, 39, 42, 45, 48, 51, 53, 56, 59, 63, 66, 70, 73, 76, 79, 82, 85, 89, 92, 95, 98, 102, 105, 108, 111, 115, 118], "structure_before_relaxing_A": {"symbols": ["O", "O", "O", "O", "O", "O", "O", "O", "O", "O", "O", "O", "O", "O", "O", "O", "O", "O", "O", "O", "O", "O", "O", "O", "O", "O", "O", "O", "O", "O", "O", "O", "O", "Sn", "Sn", "Sn", "Sn", "Sn", "Sn", "Sn", "Sn", "Sn", "Sn", "Sn", "Ca", "Ca", "Ca", "Ca", "Ca", "Ca", "Ca", "Ca", "Ca", "Ca", "Ca", "O", "O", "O", "O", "O", "O", "O", "O", "O", "O", "O", "O", "O", "O", "O", "O", "O", "O", "O", "O", "O", "O", "O", "O", "O", "O", "O", "O", "O", "O", "O", "O", "O", "O", "O", "O", "O", "O", "O", "Sn", "Sn", "Sn", "Sn", "Sn", "Sn", "Sn", "Sn", "Sn", "Sn", "Sn", "Sn", "Sn", "Sr", "Sr", "Sr", "Sr", "Sr", "Sr", "Sr", "Sr", "Sr", "Sr", "Sr", "Sr", "Sr"], "cell": [[5.593, 0.0, 0.0], [0.0, 5.593, 0.0], [0.0, -0.004336, 48.740598]], "positions": [[1.115917, 1.667122, 48.315791], [1.115917, 1.671458, 7.477641], [1.115917, 1.671458, 15.380088], [3.912417, 1.125042, 8.327254], [3.912417, 1.125042, 16.229701], [1.680583, 4.463623, 48.315791], [1.680583, 4.467958, 7.477641], [1.680583, 4.467958, 15.380088], [4.477083, 3.921542, 8.327254], [4.477083, 3.921542, 16.229701], [0.5728, 0.207609, 1.975612], [0.5728, 0.207609, 9.878059], [0.5728, 0.207609, 17.780506], [2.2237, 3.004109, 1.975612], [2.2237, 3.004109, 9.878059], [2.2237, 3.004109, 17.780506], [1.115917, 1.671458, 4.376031], [1.115917, 1.671458, 12.278478], [1.115917, 1.671458, 20.180925], [3.912417, 1.125042, 3.526417], [3.912417, 1.125042, 11.428864], [3.912417, 1.125042, 19.331311], [1.680583, 4.467958, 4.376031], [1.680583, 4.467958, 12.278478], [1.680583, 4.467958, 20.180925], [4.477083, 3.921542, 3.526417], [4.477083, 3.921542, 11.428864], [4.477083, 3.921542, 19.331311], [5.0202, 5.385391, 5.926836], [5.0202, 5.385391, 13.829283], [3.3693, 2.588891, 5.926836], [3.3693, 2.588891, 13.829283], [3.3693, 2.588891, 21.73173], [-0.0, -0.0, -0.0], [-0.0, -0.0, 7.902447], [-0.0, -0.0, 15.804894], [2.7965, 2.7965, 7.902447], [2.7965, 2.7965, 15.804894], [-0.0, -0.0, 3.951224], [-0.0, -0.0, 11.853671], [-0.0, -0.0, 19.756118], [2.7965, 2.7965, 3.951224], [2.7965, 2.7965, 11.853671], [2.7965, 2.7965, 19.756118], [2.860083, 5.322773, 1.975612], [2.860083, 5.322773, 9.878059], [2.860083, 5.322773, 17.780506], [5.529417, 2.526273, 1.975612], [5.529417, 2.526273, 9.878059], [5.529417, 2.526273, 17.780506], [2.732917, 0.270227, 5.926836], [2.732917, 0.270227, 13.829283], [0.063583, 3.066727, 5.926836], [0.063583, 3.066727, 13.829283], [0.063583, 3.066727, 21.73173], [1.080989, 1.715195, 23.808228], [1.080989, 1.713861, 32.118649], [1.080989, 1.712527, 40.42907], [3.877489, 1.080639, 23.81044], [3.877489, 1.079305, 32.120861], [3.877489, 1.077971, 40.431282], [3.877489, 1.080972, 0.001106], [1.715511, 4.511695, 23.808228], [1.715511, 4.510361, 32.118649], [1.715511, 4.509027, 40.42907], [4.512011, 3.877139, 23.81044], [4.512011, 3.875805, 32.120861], [4.512011, 3.874471, 40.431282], [4.512011, 3.877472, 0.001106], [0.002033, -0.000667, 25.886939], [0.002033, -0.002001, 34.19736], [0.002033, -0.003335, 42.507781], [2.794467, 2.795833, 25.886939], [2.794467, 2.794499, 34.19736], [2.794467, 2.793165, 42.507781], [1.715511, 1.079972, 27.965651], [1.715511, 1.078638, 36.276072], [1.715511, 1.077304, 44.586493], [4.512011, 1.714528, 27.963438], [4.512011, 1.713194, 36.273859], [4.512011, 1.71186, 44.58428], [1.080989, 3.876472, 27.965651], [1.080989, 3.875138, 36.276072], [1.080989, 3.873804, 44.586493], [3.877489, 4.511028, 27.963438], [3.877489, 4.509694, 36.273859], [3.877489, 4.50836, 44.58428], [5.590967, -0.0, 21.731729], [5.590967, -0.001334, 30.04215], [5.590967, -0.002668, 38.352571], [5.590967, -0.004002, 46.662992], [2.798533, 2.795166, 30.04215], [2.798533, 2.793832, 38.352571], [2.798533, 2.792498, 46.662992], [-0.0, -0.000333, 23.809334], [-0.0, -0.001667, 32.119755], [-0.0, -0.003001, 40.430176], [2.7965, 2.796167, 23.809334], [2.7965, 2.794833, 32.119755], [2.7965, 2.793499, 40.430176], [2.7965, 2.7965, -0.0], [-0.0, -0.001, 27.964545], [-0.0, -0.002334, 36.274966], [-0.0, -0.003668, 44.585387], [2.7965, 2.7955, 27.964545], [2.7965, 2.794166, 36.274966], [2.7965, 2.792832, 44.585387], [2.796414, -0.000667, 25.886939], [2.796414, -0.002001, 34.19736], [2.796414, -0.003335, 42.507781], [8.6e-05, 2.795833, 25.886939], [8.6e-05, 2.794499, 34.19736], [8.6e-05, 2.793165, 42.507781], [2.796586, -0.0, 21.731729], [2.796586, -0.001334, 30.04215], [2.796586, -0.002668, 38.352571], [2.796586, -0.004002, 46.662992], [5.592914, 2.795166, 30.04215], [5.592914, 2.793832, 38.352571], [5.592914, 2.792498, 46.662992]]}, "structure_after_relaxing_A": {"symbols": ["O", "O", "O", "O", "O", "O", "O", "O", "O", "O", "O", "O", "O", "O", "O", "O", "O", "O", "O", "O", "O", "O", "O", "O", "O", "O", "O", "O", "O", "O", "O", "O", "O", "Sn", "Sn", "Sn", "Sn", "Sn", "Sn", "Sn", "Sn", "Sn", "Sn", "Sn", "Ca", "Ca", "Ca", "Ca", "Ca", "Ca", "Ca", "Ca", "Ca", "Ca", "Ca", "O", "O", "O", "O", "O", "O", "O", "O", "O", "O", "O", "O", "O", "O", "O", "O", "O", "O", "O", "O", "O", "O", "O", "O", "O", "O", "O", "O", "O", "O", "O", "O", "O", "O", "O", "O", "O", "O", "O", "Sn", "Sn", "Sn", "Sn", "Sn", "Sn", "Sn", "Sn", "Sn", "Sn", "Sn", "Sn", "Sn", "Sr", "Sr", "Sr", "Sr", "Sr", "Sr", "Sr", "Sr", "Sr", "Sr", "Sr", "Sr", "Sr"], "cell": [[5.593, 0.0, 0.0], [0.0, 5.593, 0.0], [0.0, -0.004336, 48.740598]], "positions": [[1.088365, 1.670263, 48.456872], [1.115917, 1.671458, 7.477641], [1.118033, 1.672741, 15.369694], [3.912417, 1.125042, 8.327254], [3.910166, 1.129725, 16.239196], [1.707864, 4.466766, 48.456939], [1.680583, 4.467958, 7.477641], [1.679608, 4.473373, 15.38888], [4.477083, 3.921542, 8.327254], [4.476269, 3.929138, 16.238925], [0.530262, 0.174473, 1.983148], [0.5728, 0.207609, 9.878059], [0.55932, 0.233651, 17.781701], [2.266243, 2.970892, 1.983175], [2.2237, 3.004109, 9.878059], [2.229531, 2.99014, 17.774523], [1.117547, 1.657461, 4.372206], [1.115917, 1.671458, 12.278478], [1.078793, 1.714649, 20.190516], [3.903638, 1.104429, 3.510374], [3.912417, 1.125042, 11.428864], [3.900998, 1.13568, 19.390103], [1.679161, 4.454028, 4.372115], [1.680583, 4.467958, 12.278478], [1.65838, 4.46902, 20.090294], [4.486026, 3.900876, 3.510434], [4.477083, 3.921542, 11.428864], [4.446963, 3.951828, 19.364934], [5.014668, 5.376669, 5.927471], [5.0202, 5.385391, 13.829283], [3.374947, 2.580207, 5.927489], [3.3693, 2.588891, 13.829283], [3.2746, 2.759689, 21.774122], [0.027892, -0.036893, -0.006346], [0.0, 0.0, 7.902447], [-0.003291, 0.010219, 15.805492], [2.7965, 2.7965, 7.902447], [2.796622, 2.798949, 15.803728], [-0.010028, -0.011633, 3.954576], [0.0, 0.0, 11.853671], [0.006103, 0.013651, 19.75641], [2.806646, 2.784867, 3.954566], [2.7965, 2.7965, 11.853671], [2.769982, 2.802637, 19.759254], [2.8345, 5.315928, 1.940394], [2.860083, 5.322773, 9.878059], [2.850665, 5.325928, 17.794244], [5.554911, 2.519415, 1.940312], [5.529417, 2.526273, 9.878059], [5.525254, 2.553455, 17.80544], [2.726473, 0.263711, 5.921018], [2.732917, 0.270227, 13.829283], [0.070136, 3.060202, 5.920998], [0.063583, 3.066727, 13.829283], [0.016888, 3.052709, 21.822173], [1.109808, 1.723895, 23.50929], [1.080989, 1.713861, 32.118649], [1.077438, 1.72182, 40.402695], [3.897879, 1.132289, 24.043349], [3.877489, 1.079305, 32.120861], [3.884468, 1.09132, 40.457391], [3.910251, 1.087467, 0.290619], [1.669765, 4.491651, 23.641916], [1.715511, 4.510361, 32.118649], [1.718872, 4.518282, 40.402635], [4.494939, 3.933299, 24.052298], [4.512011, 3.875805, 32.120861], [4.504874, 3.88784, 40.457395], [4.47901, 3.883962, 0.290649], [0.222389, 0.074548, 25.883409], [0.002033, -0.002001, 34.19736], [0.101209, -0.009192, 42.509364], [2.582832, 2.798806, 25.883539], [2.794467, 2.794499, 34.19736], [2.6951, 2.787293, 42.50935], [1.726575, 1.071163, 28.067456], [1.715511, 1.078638, 36.276072], [1.67864, 1.125218, 44.681527], [4.49325, 1.687321, 27.896916], [4.512011, 1.713194, 36.273859], [4.508711, 1.71858, 44.473766], [1.084362, 3.873512, 28.035813], [1.080989, 3.875138, 36.276072], [1.117471, 3.921705, 44.68146], [3.9143, 4.475871, 27.870412], [3.877489, 4.509694, 36.273859], [3.88049, 4.515065, 44.47372], [5.227873, -0.172026, 21.781546], [5.527352, 0.000493, 30.040502], [5.590967, -0.002668, 38.352571], [5.340831, -0.043713, 46.664947], [2.862448, 2.819477, 30.040053], [2.798533, 2.793832, 38.352571], [3.04833, 2.752826, 46.664934], [-0.017249, 0.041477, 23.813265], [0.0, -0.001667, 32.119755], [0.004884, 0.005432, 40.431832], [2.822031, 2.830343, 23.809036], [2.7965, 2.794833, 32.119755], [2.791465, 2.801915, 40.431827], [2.76834, 2.759613, -0.006356], [0.018887, -0.004689, 27.961185], [0.0, -0.002334, 36.274966], [-0.014476, 0.01124, 44.587779], [2.787665, 2.784893, 27.960102], [2.7965, 2.794166, 36.274966], [2.810643, 2.80774, 44.587787], [2.782873, -0.030958, 25.908588], [2.796414, -0.002001, 34.19736], [2.772094, 0.029843, 42.503295], [0.020984, 2.772384, 25.901529], [8.6e-05, 2.794499, 34.19736], [0.02421, 2.826338, 42.503342], [2.759981, 0.203082, 21.808502], [2.825498, -0.033904, 30.04653], [2.796586, -0.002668, 38.352571], [2.812509, 0.037516, 46.633259], [5.577317, 2.773056, 30.042129], [5.592914, 2.793832, 38.352571], [5.576551, 2.834085, 46.633253]]}}, "run_times": ["r²SCAN relaxation of a strained layer in the DFT code, 4 runs (20 atoms): 44 to 96 s each on 16 vCPUs (AMD EPYC, Intel Xeon).", "r²SCAN bands and permittivity of a strained layer in the DFT code, 2 runs (20 atoms): 80 to 132 s each on 16 vCPUs (AMD EPYC, Intel Xeon).", "r²SCAN, HSE06, dielectric-dependent hybrid and spin–orbit levels of a strained layer in the DFT code, 2 runs (20 atoms): 88 to 159 s each on 16 vCPUs (AMD EPYC, Intel Xeon).", "r²SCAN relaxation of the superlattice (120 atoms): 347 s on 16 vCPUs (Intel Xeon)."]}